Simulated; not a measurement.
{"title": "A matched pair for the selective deposition of HfO₂: HfCl₄, with BuNH₂ as the inhibitor, on Ru(0001) and on HfO₂", "precursor": "HfCl₄ [hafnium tetrachloride]", "inhibitor": "BuNH₂ [butylamine]", "co-reactant": "H₂O [water]", "series": ["Selective deposition: HfCl₄ [hafnium tetrachloride], after each inhibitor, on two surfaces. The first is bare Ru(0001), and the second is amorphous HfO₂ with 6.7 OH per nm²"], "method": "Plane-wave PAW DFT, on periodic slabs. Learned potentials quenched any glass and proposed the poses and paths, and r²SCAN+rVV10 refined the lowest, so it gives the structures, bond lengths and charges. The other functionals' energies are single points on those structures, with hybrids only where the slab has a gap. A lower pose or path may exist, and only a few sorts of first reaction were searched. On a layer those were up to three sorts at what is left of the surface, and one attack on the inhibitor.", "known_errors": "Such calculations failed our test of whether they predict a measured selectivity. A kinetic rule, which we fixed beforehand, turned their energies into a call of growth on one surface, on the other, or with no selectivity. It was right for 22 of 50 published cases (44%), where always saying “no selectivity” is right for 25. Of the 25 selective cases it got 6 and had 3 backwards, and it called 9 of the other 25 selective. Where all the functionals agreed it was right for 19 of 38. On 24 further cases it got 11, as does that same guess. This tests the slabs, the energies and that rule together, and says nothing of any one energy's accuracy. The simpler comparisons of rates that are given here weren't tested themselves, and neither they nor the methods' agreement should be read as a forecast of whether or where a film grows. Each surface is one small, ideal patch, which is taken to stay as it is. A rate is that of the most reactive site that was found, however scarce, so a face with few such sites can seem as reactive as one with many. Steps, grain boundaries, dirt, later reactions, the precursor's decomposition in the gas and the growth of nuclei are left out, so a ratio of first steps' rates isn't a film's selectivity. This method's transition states missed our check against measurements: r²SCAN+rVV10 put 18 of 19, mostly of small molecules on silicon and metals, lower against the gas than experiments do, and was off by 0.38 eV on average (76% of their mean size, or 3.7 decades in a rate at 250 °C), and rev-vdW-DF2 by 0.30 eV (59%). A second check judged r²SCAN+rVV10's mean errors by pass marks that we fixed beforehand. Its measurements are mostly of small molecules, and its desorptions mostly of weakly bound ones, near 200 K. The 55 free-energy barriers to desorption from metals were 22% off, mostly too high, which passes, but is no better than guessing one value for all (rev-vdW-DF2 was 30% off, mostly too low, and misses). Without Au and Ag r²SCAN+rVV10's error is 32%, which would miss. The 31 on bare oxides and graphite were 18% off, which passes (rev-vdW-DF2 was 29% off, and misses). The 20 prefactors of desorption were 1.5 decades off, mostly too high, which only just passes, but is no better than guessing one value for all. The 16 free-energy barriers to a first reaction on metals were 26% off, mostly too low, which misses (rev-vdW-DF2 was 26% off, mostly too low, and misses). The 14 free-energy barriers to a layer's decomposition on metals were 51% off, mostly too high, which misses, and is no better than guessing one value for all (rev-vdW-DF2 was 50% off, and misses). The worst was four times too high, in a perfect layer that left its fragments no free site, and 3 more layers gave no value. The 10 chances that a precursor reacts at a collision were 4.2 decades off, too high in 8, which misses, and is no better than guessing one value for all (rev-vdW-DF2 was 4.0 decades off, too high in 8, and misses). About half of those references are our estimates from the dose that saturates a face, whereas the calculation is for its best site. The 12 chances that H₂ or CH₄ reacts at a collision with a metal were 1.6 decades off, too high in 12, which passes (rev-vdW-DF2 was 1.0 decades off, too high in 10, and passes). The 43 full layers' densities were 27% off, which misses. On metals the outcome was right for 42 of 43 molecules that react on heating, and 18 of 27 that leave whole, which misses. Another 5 of its slowest cases hadn't ended. No rate was checked for a precursor of Mo, Ru or Hf, on a native oxide, or for any precursor on a layer.", "definitions": "Energies are electronic ones, in eV, with no zero-point term. A binding energy, a top and a reaction energy count from the surface and the molecule apart, and are negative where they lie lower. A reaction's top is its highest saddle, or what stands in for one, and its products may lie higher still. Its barrier is that top above the whole molecule's bound state, as it's given. No barrier was searched between that state and the gas or a path's start, so the desorption barrier is taken as the binding's size. A reaction's values are those of the site where its path was followed, and its product may lie lower at another. A table of the fastest reaction's rates takes each method's own fastest at each temperature. But on a layer each reaction's way in from the gas was followed too, and gives the top where it's the harder step. A layer's loss counts from the intact layer, with any co-reactant apart. It's that of one of the better-held molecules, so a weaker one may go sooner, and the last ones later. A method that has no value for it is given r²SCAN+rVV10's in the fates. Those and the uptakes are a freshly dosed layer's, before any co-reactant. A star marks what is bound to the surface, and ·H a molecule or ligand that has taken up a hydrogen.", "rates": {"about": "Rates are by transition-state theory, from each named method's energies on r²SCAN+rVV10's structures, with a value for each temperature. The spread is the range of the methods' logarithms. rev-vdW-DF2 and optB88-vdW are close kin, so their agreement shows little. Gases are ideal, with their translation, rigid rotation, symmetry number and spin. Calculated vibrations are r²SCAN+rVV10's harmonic ones, of the whole molecule and of the surface's light atoms that it engages. A small imaginary one counts as real, and any under 50 cm⁻¹ is raised to that. Vibrations from the clean face are r²SCAN+rVV10's harmonic ones for the same sort of state without the inhibitor, so they leave out any entropy that crowding takes. Estimated vibrations come from a rule of ours, which turns a gas's rigid motions into soft vibrations and is fitted to calculated ones, so their prefactors are only typical ones. On 919 calculated states, most of them outside that fit, it misses the free energy's thermal part by 12% on average (about 13-fold in a rate at 280 °C), and by far more with bulky ligands, so it's shifted to match a like calculated state where there is one. Every site is taken to cover 0.2 nm², to match the calculated one, to ignore its neighbours and to trap each molecule that strikes it while it's empty. Desorption follows from that by detailed balance. “At once” marks a constant over kT/h, about 10¹³ s⁻¹, where this theory fails and no spread is given. A reaction's rate is how fast an unreacted site is converted for good, if that were its only reaction. A product can fall back until its by-product leaves, or until a further step uses it up, which is assumed to take a second. Only the time that a site spends unreacted is counted, so a rate can exceed that step's. A reaction with no barrier, whose product lies below the bound molecule, is taken straight from the gas, with no wait as that molecule, so its rate is an upper limit. A layer's group that leaves as a molecule counts as lost only once it's in the gas. An H atom that splits off an arriving molecule on a metal is assumed not to return. The rate includes the wait for a molecule, so it can't exceed the collisions, and methods that all reach that limit may still differ on the barrier. Tunnelling, other conformers and a weakly bound molecule's free gliding are left out, so the spread isn't the whole error. These are single steps on an ideal face, and not rates of growth.", "celsius": [150, 250, 350], "pressures_Pa": {"precursor": 10, "inhibitor": 100, "co-reactant": 100}}, "surfaces": {"Ru(0001)": {"is": "bare Ru(0001)", "work_function_eV": {"r²SCAN+rVV10": 5.15}}, "HfO₂": {"is": "amorphous HfO₂ with 6.7 OH per nm²", "note": "This is one patch of 1.2 nm² of one glass, whose sites differ from each other and from other patches'.", "slab's_band_edges_from_the_vacuum_eV": {"r²SCAN+rVV10": {"highest_filled": -5.69, "lowest_empty": -1.4}, "HSE06-D3(BJ)": {"highest_filled": -6.39, "lowest_empty": -1.07}}}}, "precursor_on_the_clean_surfaces": {"Ru(0001)": {"whole_molecule": {"held_by": "4 bonds between its Hf and the face's Ru and 3 bonds between its Cl and the face's Ru", "shortest_distances_Å": {"its Hf to the face's Ru": 2.54, "its Cl to the face's Ru": 2.45}, "its_most_stretched_bond": "Hf–Cl, by 10%", "bader_charge_of_the_bound_molecule_e": -0.32, "binding_energy_eV": {"r²SCAN+rVV10": -2.91, "rev-vdW-DF2": -2.4, "optB88-vdW": -2.38, "spread": "0.53 eV (18%)"}, "vibrations": "calculated", "desorption": {"log10_prefactor_per_second_at_250_C": 17.1, "log10_rate_constant_per_second": {"r²SCAN+rVV10": [-16.3, -9.9], "rev-vdW-DF2": [-10.2, -5.0, -1.4], "optB88-vdW": [-9.9, -4.7, -1.2]}}}, "fastest_reaction_by_r²SCAN+rVV10_at_250_C": {"equation": "HfCl₄ → HfCl₃* + Cl*", "doubts": ["Some of these results are doubtful; see the notes after them."], "sort": "scission of its Hf–Cl bond", "lengths_at_its_top_Å": {"Hf–Cl, parting": 4.21}, "bader_charge_of_the_gas's_atoms_at_its_end_e": -0.28, "reaction_energy_eV": {"r²SCAN+rVV10": -2.92, "rev-vdW-DF2": -2.41, "optB88-vdW": -2.32, "spread": "0.60 eV (21%)"}, "vibrations": "calculated", "log10_prefactor_per_second_at_250_C": 12.7, "notes_on_the_results": {"doubts": ["By r²SCAN+rVV10 at 250 °C its product mostly falls back, so its rate rests on the assumed further step, and would be higher if that is quicker, as when its parts move apart on the metal or one of them desorbs.", "Its saddle is very loose, or another motion's."]}}}, "HfO₂": {"whole_molecule": {"held_by": "2 bonds between its Hf and the face's O, 1 bond between its Cl and the face's Hf and 2 hydrogen bonds between its Cl and the face's H", "shortest_distances_Å": {"its Hf to the face's O": 2.13, "its Cl to the face's Hf": 2.75, "its Cl to the face's H": 2.24}, "its_most_stretched_bond": "Hf–Cl, by 9%", "bader_charge_of_the_bound_molecule_e": -0.12, "binding_energy_eV": {"r²SCAN+rVV10": -2.85, "rev-vdW-DF2": -2.36, "optB88-vdW": -2.59, "HSE06-D3(BJ)": -3.03, "ωB97M-V": -3.01, "spread": "0.67 eV (24%)"}, "vibrations": "calculated", "desorption": {"log10_prefactor_per_second_at_250_C": 17.6, "log10_rate_constant_per_second": {"r²SCAN+rVV10": [-15.0, -8.7, -4.5], "rev-vdW-DF2": [-9.2, -4.1, -0.6], "optB88-vdW": [-11.9, -6.3, -2.5], "HSE06-D3(BJ)": [-17.2, -10.5, -6.0], "ωB97M-V": [-16.9, -10.3, -5.9], "spread": [8.0, 6.4, 5.4]}}}, "fastest_reaction_by_r²SCAN+rVV10_at_250_C": {"equation": "O–H* + HfCl₄ → O–HfCl₃* + HCl", "sort": "exchange of its Cl with the face's O–H", "lengths_at_its_top_Å": {"O–H, parting": 1.39, "H–Cl, forming": 1.43, "Hf–O, forming": 1.88}, "reaction_energy_with_the_by_product_in_the_gas_eV": {"r²SCAN+rVV10": -1.53, "rev-vdW-DF2": -1.23, "optB88-vdW": -1.38, "HSE06-D3(BJ)": -1.68, "ωB97M-V": -1.65, "spread": "0.45 eV (29%)"}, "desorption_barrier_of_the_by_product_eV": {"r²SCAN+rVV10": 0.39, "rev-vdW-DF2": 0.37, "optB88-vdW": 0.41, "HSE06-D3(BJ)": 0.42, "ωB97M-V": 0.34, "spread": "0.08 eV (21%)"}, "vibrations": "calculated", "log10_prefactor_per_second_at_250_C": 12.5}, "other_reactions": [{"equation": "HfCl₄ → HfCl₃* + Cl*", "r²SCAN+rVV10": {"reaction_energy_eV": -2.65}, "notes_on_the_results": {"doubts": ["At 250 °C its product mostly falls back."]}}]}}, "inhibitor_on_the_clean_surfaces": {"Ru(0001)": {"whole_molecule": {"held_by": "1 bond between its N and the face's Ru", "shortest_distances_Å": {"its N to the face's Ru": 2.21}, "bader_charge_of_the_bound_molecule_e": 0.09, "binding_energy_eV": {"r²SCAN+rVV10": -1.85, "rev-vdW-DF2": -1.6, "optB88-vdW": -1.65, "spread": "0.25 eV (14%)"}, "vibrations": "calculated", "desorption": {"log10_prefactor_per_second_at_250_C": 18.1, "log10_rate_constant_per_second": {"r²SCAN+rVV10": [-3.1, 1.0, 3.7], "rev-vdW-DF2": [-0.2, 3.3, 5.7], "optB88-vdW": [-0.7, 2.9, 5.3], "spread": [2.9, 2.3, 2.0]}}}, "fastest_reaction_by_r²SCAN+rVV10_at_250_C": {"equation": "BuNH₂ → C₄H₁₀N* + H*, by C–H scission", "doubts": ["Some of these results are doubtful; see the notes after them."], "sort": "scission of one of its C–H bonds", "lengths_at_its_top_Å": {"C–H, parting": 1.55}, "bader_charge_of_the_gas's_atoms_at_its_end_e": -0.46, "reaction_energy_eV": {"r²SCAN+rVV10": -2.12, "rev-vdW-DF2": -1.77, "optB88-vdW": -1.63, "spread": "0.49 eV (23%)"}, "vibrations": "calculated", "log10_prefactor_per_second_at_250_C": 12.8, "notes_on_the_results": {"doubts": ["By r²SCAN+rVV10 at 250 °C its H could return within a second, so its rate holds only if that H is carried off."]}}, "other_reactions": [{"equation": "BuNH₂ → C₄H₁₀N* + H*, by N–H scission", "r²SCAN+rVV10": {"reaction_energy_eV": -2.02}}]}, "HfO₂": {"whole_molecule": {"held_by": "1 bond between its N and the face's Hf", "shortest_distances_Å": {"its N to the face's Hf": 2.44}, "bader_charge_of_the_bound_molecule_e": 0.06, "binding_energy_eV": {"r²SCAN+rVV10": -1.5, "optB88-vdW": -1.52, "HSE06-D3(BJ)": -1.57, "ωB97M-V": -1.57}, "vibrations": "calculated", "desorption": {"log10_prefactor_per_second_at_250_C": 18.2, "log10_rate_constant_per_second": {"r²SCAN+rVV10": [1.8, 5.0, 7.1], "rev-vdW-DF2": [4.2, 6.9, 8.7], "optB88-vdW": [1.7, 4.8, 7.0], "HSE06-D3(BJ)": [1.0, 4.3, 6.5], "ωB97M-V": [1.0, 4.3, 6.5], "spread": [3.2, 2.6, 2.2]}}}, "fastest_reaction_by_r²SCAN+rVV10_at_250_C": {"equation": "OH* + BuNH₂ → C₄H₁₀N* + H₂O", "sort": "condensation of its N–H with the face's O–H group", "lengths_at_its_top_Å": {"N–H, parting": 1.61, "H–O, forming": 1.03, "Hf–N, forming": 2.12}, "desorption_barrier_of_the_by_product_eV": {"r²SCAN+rVV10": 0.91, "rev-vdW-DF2": 0.83, "optB88-vdW": 0.86, "HSE06-D3(BJ)": 0.86, "ωB97M-V": 0.76, "spread": "0.15 eV (16%)"}, "vibrations": "calculated", "log10_prefactor_per_second_at_250_C": 12.8}, "other_reactions": [{"equation": "BuNH₂ → C₄H₁₀N* + H*, by N–H scission", "doubts": ["Some of these results are doubtful; see the notes after them."], "r²SCAN+rVV10": {"reaction_energy_eV": -0.37}, "notes_on_the_results": {"doubts": ["At 250 °C its product mostly falls back.", "Another proposed path, which might be lower, came to nothing in DFT."]}}]}}, "inhibitor_layers": {"Ru(0001)": {"form": "a layer of C₄H₁₀N from BuNH₂, held by C–Ru and N–Ru bonds (BuNH₂ → C₄H₁₀N* + ½ H₂)", "molecules_in_the_cell": 4, "molecules_per_nm2": 2.5, "height_Å": 4.2, "bonds_to_the_face": {"C–Ru": {"for_each_molecule": 1.0, "mean_Å": 2.17}, "N–Ru": {"for_each_molecule": 1.0, "mean_Å": 2.19}}, "share_of_the_face_hidden_from_above": 0.8, "widest_opening_from_above_Å": 2.3, "widest_opening_with_one_missing_Å": 4.7, "energy_of_adding_the_first_eV": {"r²SCAN+rVV10": -1.46, "rev-vdW-DF2": -1.25, "optB88-vdW": -1.18, "spread": "0.28 eV (19%)"}, "loss_by_heat": {"equation": "C₄H₁₀N* → C₄H₉N + H*", "doubts": ["Some of these results are doubtful; see the notes after them."], "note": "In r²SCAN+rVV10 its top is crossed far faster than this, and the rate is set by the escape of what leaves.", "reaction_energy_with_the_by_product_adsorbed_eV": {"r²SCAN+rVV10": -0.05, "rev-vdW-DF2": -0.06, "optB88-vdW": 0.08, "spread": "0.14 eV"}, "reaction_energy_with_the_by_product_in_the_gas_eV": {"r²SCAN+rVV10": 1.7, "rev-vdW-DF2": 1.5, "optB88-vdW": 1.64, "spread": "0.20 eV (12%)"}, "vibrations": "calculated", "log10_rate_per_molecule_per_second": {"r²SCAN+rVV10": [-1.1, 2.8, 5.4], "rev-vdW-DF2": [1.2, 4.7, 7.0], "optB88-vdW": [1.1, 4.6, 6.8], "spread": [2.3, 1.9, 1.6]}, "notes_on_the_results": {"doubts": ["The layer is crowded, in that its weakest molecule gains 0.6 eV less than a lone one in r²SCAN+rVV10. Any one molecule's loss can relieve that, so a fast loss may only thin the layer.", "Its molecules also rest on the face by a fully bonded N, O or S. Scissions at that atom weren't searched, so the layer may go far sooner than this."]}}, "loss_by_H₂O": {"equation": "C₄H₁₀N* + H₂O → BuNH₂ + OH*", "doubts": ["Some of these results are doubtful; see the notes after them."], "reaction_energy_with_the_by_product_in_the_gas_eV": {"r²SCAN+rVV10": 0.35, "rev-vdW-DF2": 0.3, "optB88-vdW": 0.32, "spread": "0.05 eV (14%)"}, "vibrations": "calculated", "log10_rate_per_molecule_per_second": {"r²SCAN+rVV10": [0.4, 0.7, 0.9], "rev-vdW-DF2": [-1.0, -0.5, -0.1], "optB88-vdW": [-1.1, -0.5, -0.2], "spread": [1.5, 1.2, 1.1]}, "notes_on_the_results": {"doubts": ["A stretch of its way has no located saddle, and a higher one may lie there.", "The layer is crowded, in that its weakest molecule gains 0.6 eV less than a lone one in r²SCAN+rVV10. Any one molecule's loss can relieve that, so a fast loss may only thin the layer."]}}}, "HfO₂": {"form": "a layer of C₄H₁₀N from BuNH₂, held by N–Hf bonds, in place of some of the face's OH (BuNH₂ + OH* → C₄H₁₀N* + H₂O)", "molecules_in_the_cell": 5, "molecules_per_nm2": 4.2, "height_Å": 4.2, "bonds_to_the_face": {"N–Hf": {"for_each_molecule": 1.6, "mean_Å": 2.25}}, "share_of_the_face_hidden_from_above": 0.94, "widest_opening_from_above_Å": 1.4, "widest_opening_with_one_missing_Å": 3.1, "face's_protons_left_in_the_cell": {"O–H": 3}, "energy_of_adding_the_first_eV": {"r²SCAN+rVV10": 0.34, "rev-vdW-DF2": 0.33, "optB88-vdW": 0.24, "HSE06-D3(BJ)": 0.18, "ωB97M-V": 0.29, "spread": "0.16 eV (47%)"}, "loss_by_heat": {"equation": "C₄H₁₀N* + H* → BuNH₂", "reaction_energy_with_the_by_product_in_the_gas_eV": {"r²SCAN+rVV10": 1.07, "rev-vdW-DF2": 0.91, "optB88-vdW": 1.15, "HSE06-D3(BJ)": 1.03, "ωB97M-V": 1.19, "spread": "0.28 eV (26%)"}, "vibrations": "calculated", "log10_rate_per_molecule_per_second": {"r²SCAN+rVV10": [5.1, 6.6, 7.5], "rev-vdW-DF2": [5.8, 7.1, 7.9], "optB88-vdW": [4.7, 6.6, 7.6], "HSE06-D3(BJ)": [5.2, 6.7, 7.6], "ωB97M-V": [3.8, 6.7]}}, "loss_by_H₂O": {"equation": "C₄H₁₀N* + H₂O → BuNH₂ + OH*", "doubts": ["Where a top has no imaginary vibration, its softest one is taken as the reaction's.", "Some of these results are doubtful; see the notes after them."], "reaction_energy_with_the_by_product_in_the_gas_eV": {"r²SCAN+rVV10": -0.13, "rev-vdW-DF2": -0.15, "optB88-vdW": 0.03, "HSE06-D3(BJ)": -0.02, "ωB97M-V": 0.0, "spread": "0.18 eV (138%)"}, "vibrations": "calculated", "log10_rate_per_molecule_per_second": {"r²SCAN+rVV10": [-0.3, 0.0, 0.3], "rev-vdW-DF2": [-1.2, -0.7, -0.3], "optB88-vdW": [-1.0, -0.6, -0.2], "HSE06-D3(BJ)": [-1.7, -1.1, -0.7], "ωB97M-V": [-2.2, -1.5, -1.0], "spread": [1.9, 1.5]}, "notes_on_the_results": {"doubts": ["Another proposed path, which might be lower, came to nothing in DFT.", "A stretch of its way has no located saddle, and a higher one may lie there.", "Its top has no imaginary vibration among the atoms that were moved, so it's very flat, or needs more of the face to move."]}}, "notes_on_the_results": {"doubts": ["At 200 °C, with the inhibitor at 100 Pa and what it gives off at 0.1 Pa, this layer's free energy is about 1.1 eV a cell above that of the clean face, by r²SCAN+rVV10 and a lone molecule's thermal terms. So it would fill only with more of the inhibitor, or less of that gas."]}}}, "precursor_on_a_full_layer": {"Ru(0001)": {"note": "These take the layer as given, though r²SCAN+rVV10 doesn't show it to stay at 250 or 350 °C.", "cell": "1.57 nm², with 160 atoms in the slab and its layer, 2×2 k-points and a cutoff of 510 eV", "whole_molecule": {"held_by": "bonding of its Hf to an inhibitor's N and hydrogen bonding of its Cl to an inhibitor's H", "shortest_distances_Å": {"its Cl to an inhibitor's H": 2.45, "its Hf to an inhibitor's N": 2.25}, "height_of_its_Hf_above_the_undisturbed_layer's_highest_heavy_atom_Å": 0.6, "bader_charge_of_the_bound_molecule_e": -0.16, "binding_energy_eV": {"r²SCAN+rVV10": -1.03, "rev-vdW-DF2": -0.81, "optB88-vdW": -1.04, "spread": "0.23 eV (22%)"}, "vibrations": "estimated", "desorption": {"log10_prefactor_per_second_at_250_C": 17.6, "log10_rate_constant_per_second": {"r²SCAN+rVV10": [6.0, 8.2, 9.7], "rev-vdW-DF2": [8.6, 10.4, 11.5], "optB88-vdW": [5.9, 8.2, 9.7], "spread": [2.7, 2.2, 1.8]}}}, "fastest_reaction_by_r²SCAN+rVV10_at_250_C": {"equation": "HfCl₄ → HfCl₃* + Cl*", "doubts": ["Some of these results are doubtful; see the notes after them."], "sort": "scission of its Hf–Cl bond", "lengths_at_its_top_Å": {"Hf–Cl, parting": 3.42}, "reaction_energy_eV": {"r²SCAN+rVV10": -2.4, "rev-vdW-DF2": -1.81, "optB88-vdW": -1.78, "spread": "0.62 eV (26%)"}, "vibrations": "from the clean face and estimated", "notes_on_the_results": {"doubts": ["The search moved inhibitors by up to 2.6 Å across the face, and the energies include that. No barrier to those moves was calculated, so the layer may block more than this shows."]}}, "other_reactions": [{"equation": "HfCl₄ → its products* (Hf–Cl parted)", "doubts": ["Some of these results are doubtful; see the notes after them."], "r²SCAN+rVV10": {"reaction_energy_eV": -2.02}, "notes_on_the_results": {"doubts": ["No barrier was found.", "That nothing hinders its way from the gas is the learned potential's finding alone."]}}]}, "HfO₂": {"note": "These take the layer as given, though r²SCAN+rVV10 doesn't show it to stay at 150 or 250 or 350 °C.", "doubts": ["Some of these results are doubtful; see the notes after them."], "whole_molecule": {"held_by": "bonding of its Hf to an inhibitor's N, hydrogen bonding of its Cl to the face's H and hydrogen bonding of its Cl to an inhibitor's H", "shortest_distances_Å": {"its Cl to the face's H": 2.27, "its Hf to an inhibitor's N": 2.23}, "height_of_its_Hf_above_the_undisturbed_layer's_highest_heavy_atom_Å": -1.6, "bader_charge_of_the_bound_molecule_e": -0.15, "binding_energy_eV": {"r²SCAN+rVV10": -0.78, "rev-vdW-DF2": -0.48, "optB88-vdW": -0.75, "HSE06-D3(BJ)": -0.93, "ωB97M-V": -0.99, "spread": "0.51 eV (65%)"}, "vibrations": "estimated", "desorption": {"log10_prefactor_per_second_at_250_C": 18.2, "log10_rate_constant_per_second": {"r²SCAN+rVV10": [9.1, 10.9, 12.0], "rev-vdW-DF2": [12.7, "at once", "at once"], "optB88-vdW": [9.4, 11.1, 12.2], "HSE06-D3(BJ)": [7.4, 9.4, 10.8], "ωB97M-V": [6.6, 8.9, 10.3], "spread": [6.1, null, null]}}}, "other_reactions": [{"equation": "[C₄H₁₀N]* + HfCl₄ → Cl* + [C₄H₁₀N]HfCl₃, where the inhibitor's group is in square brackets", "doubts": ["Some of these results are doubtful; see the notes after them."], "r²SCAN+rVV10": {"reaction_energy_with_the_by_product_in_the_gas_eV": 0.33}, "notes_on_the_results": {"doubts": ["Other bonds changed too, or an inhibitor was pushed up, and the energies include that."]}}], "notes_on_the_results": {"doubts": ["The whole precursor also has a lower state between the inhibitors. In r²SCAN+rVV10 it lies at -1.76 eV from the gas, and a held structure on that way in at -0.31. The rates don't wait in it, and so may be too high where it's cool."]}}}, "precursor_on_a_layer_with_one_molecule_missing": {"Ru(0001)": {"note": "These take the layer as given, though r²SCAN+rVV10 doesn't show it to stay at 250 or 350 °C.", "cell": "1.57 nm², with 145 atoms in the slab and its layer, 2×2 k-points and a cutoff of 510 eV", "not_searched": ["No further reaction was searched, since in the learned potential the precursor reacts freely with the face itself."], "whole_molecule": {"held_by": "bonding of its Hf to the face's Ru and bonding of its Cl to the face's Ru", "shortest_distances_Å": {"its Cl to the face's Ru": 2.55, "its Hf to the face's Ru": 2.45}, "height_of_its_Hf_above_the_undisturbed_layer's_highest_heavy_atom_Å": -2.0, "bader_charge_of_the_bound_molecule_e": -0.58, "binding_energy_eV": {"r²SCAN+rVV10": -3.04, "rev-vdW-DF2": -2.54, "optB88-vdW": -2.66, "spread": "0.50 eV (16%)"}, "vibrations": "estimated", "desorption": {"log10_prefactor_per_second_at_250_C": 17.6, "log10_rate_constant_per_second": {"r²SCAN+rVV10": [-17.8, -11.1, -6.5], "rev-vdW-DF2": [-11.9, -6.3, -2.5], "optB88-vdW": [-13.4, -7.5, -3.4], "spread": [5.9, 4.8, 4.0]}}}, "fastest_reaction_by_r²SCAN+rVV10_at_250_C": {"equation": "HfCl₄ → HfCl₃* + Cl*", "doubts": ["Some of these results are doubtful; see the notes after them."], "sort": "scission of its Hf–Cl bond", "lengths_at_its_top_Å": {"Hf–Cl, parting": 3.2}, "reaction_energy_eV": {"r²SCAN+rVV10": -2.96, "rev-vdW-DF2": -2.47, "optB88-vdW": -2.55, "spread": "0.49 eV (17%)"}, "vibrations": "from the clean face and estimated", "log10_prefactor_per_second_at_250_C": 13.1, "notes_on_the_results": {"doubts": ["By r²SCAN+rVV10 at 250 °C its product mostly falls back, so its rate rests on the assumed further step, and would be higher if that is quicker, as when its parts move apart on the metal or one of them desorbs."]}}}, "HfO₂": {"note": "These take the layer as given, though r²SCAN+rVV10 doesn't show it to stay at 150 or 250 or 350 °C.", "doubts": ["Some of these results are doubtful; see the notes after them."], "whole_molecule": {"held_by": "bonding of its Hf to the face's O, bonding of its Cl to the face's Hf and hydrogen bonding of its Cl to the face's H", "shortest_distances_Å": {"its Cl to the face's Hf": 3.07, "its Hf to the face's O": 2.08}, "height_of_its_Hf_above_the_undisturbed_layer's_highest_heavy_atom_Å": -3.3, "bader_charge_of_the_bound_molecule_e": -0.17, "binding_energy_eV": {"r²SCAN+rVV10": -2.02, "rev-vdW-DF2": -1.71, "optB88-vdW": -1.95, "HSE06-D3(BJ)": -2.23, "ωB97M-V": -2.25, "spread": "0.54 eV (27%)"}, "vibrations": "estimated", "desorption": {"log10_prefactor_per_second_at_250_C": 17.2, "log10_rate_constant_per_second": {"r²SCAN+rVV10": [-6.5, -1.9, 1.1], "rev-vdW-DF2": [-2.7, 1.1, 3.7], "optB88-vdW": [-1.2, 1.7], "HSE06-D3(BJ)": [-9.0, -4.0, -0.6], "ωB97M-V": [-9.2, -4.2, -0.8]}}}, "other_reactions": [{"doubts": ["Some of these results are doubtful; see the notes after them."], "notes_on_the_results": {"doubts": ["At 250 °C its product mostly falls back.", "Its saddle wasn't followed down to the reactants and the products.", "Other bonds changed too, or an inhibitor was pushed up, and the energies include that."]}}], "notes_on_the_results": {"doubts": ["Other bonds changed too, or an inhibitor was pushed up, and the energies include that."]}}}, "comparison": {"about": "These are calculated steps on ideal slabs, and no forecast of whether or where a film grows, even where the methods agree. A rule that we built on such steps called 22 of 50 published cases of selective deposition rightly (44%), where always saying “no selectivity” gets 25. What follows comes from the same states as the rates above. The precursor's uptake is how often an empty site gains it for at least a second. Where the bound molecule stays that long, every collision is assumed to count, less any that a calculated saddle before that state turns back. Otherwise it's the collisions times the chance of its likeliest reaction that leaves its central atom there. It has a range where a product can fall back or carry that atom off, or where the whole molecule, if it ignored its neighbours, would fill most sites but leaves within a second, as the further step that uses that state up takes a second or no time. Where r²SCAN+rVV10 has a by-product leave within that second, its calculated exit is the further step, and gives no range. By our own criterion the inhibitor stays where a lone molecule takes the layer's form within 100 s at 100 Pa, and then can't return to the gas within a second. A form that loses an H to a metal, or an acidic one to a bare metallic nitride's N or a metal's adsorbed O (whose hop to the metal is assumed), stays instead unless it's over 0.2 eV uphill in free energy, with that H adsorbed or gone as H₂ at 0.1 Pa, and always where we lack the H's energy. The layer is then taken to be complete, unless heat removes one of its molecules, or takes one over the top of a scission on a metal (other than a β hydrogen's), within a second, which may only thin it, and the precursor then has no rate. Nor has it where a form that wouldn't last crosses such a top, or loses one of two fragments other than H, sooner than it returns to the gas. Otherwise, where no form stays the surface is taken to be clean, though a few molecules may still break there, and where only another form does, whose layer wasn't calculated, the precursor has no rate. A layer is full by our own cut-off on what a further molecule gains, and a missing molecule's site is as it was before the inhibitor came. Further bonds, cross-links and reactions of a molecule's leftover ligands are left out, and only a few sorts of loss were searched. A form that has given off a by-product is assumed not to return, though on a hydroxylated oxide it might, by taking a neighbouring OH's proton.", "the_inhibitor's_fate": {"Ru(0001)": {"note": "These leave out a possible way of decomposing, which wasn't searched.", "r²SCAN+rVV10": ["stays but loses a further H", "thins or decomposes", "thins or decomposes"], "rev-vdW-DF2": ["thins or decomposes", "thins or decomposes", "thins or decomposes"], "optB88-vdW": ["thins or decomposes", "thins or decomposes", "thins or decomposes"]}, "HfO₂": {"r²SCAN+rVV10": ["reacts too slowly to stay", "thins or decomposes", "thins or decomposes"], "rev-vdW-DF2": ["has no known fate (its layer's energies and a lone molecule's disagree)", "thins or decomposes", "thins or decomposes"], "optB88-vdW": ["reacts too slowly to stay", "thins or decomposes", "thins or decomposes"], "HSE06-D3(BJ)": ["reacts too slowly to stay", "thins or decomposes", "thins or decomposes"], "ωB97M-V": ["reacts too slowly to stay", "thins or decomposes", "thins or decomposes"]}}, "log10_of_the_precursor's_uptake_on_Ru(0001)_over_that_on_HfO₂": {"without the inhibitor": {"r²SCAN+rVV10": [0.0, 0.0, 0.0], "rev-vdW-DF2": [0.0, 0.0, 0.0], "optB88-vdW": [0.0, 0.0, 0.0], "spread": [0.0, 0.0, 0.0]}}, "at_250_C": {"the inhibitor": "By r²SCAN+rVV10, on Ru(0001) the inhibitor thins or decomposes, and on HfO₂ it thins or decomposes. On Ru(0001) heat removes a better-held molecule of the layer in about 10^-3 s (C₄H₁₀N* → C₄H₉N + H*, +1.7 eV), which may only thin it, as it's crowded. What that leaves can differ from the calculated gap. On Ru(0001) H₂O removes a better-held molecule of the layer in very roughly 10^-1 s (C₄H₁₀N* + H₂O → BuNH₂ + OH*, +0.4 eV), which may only thin it, as it's crowded. What that leaves can differ from the calculated gap. On HfO₂ heat removes a better-held molecule of the layer in about 10^-7 s (C₄H₁₀N* + H* → BuNH₂, +1.1 eV). What that leaves can differ from the calculated gap. On HfO₂ H₂O removes a better-held molecule of the layer in very roughly 10^0 s (C₄H₁₀N* + H₂O → BuNH₂ + OH*, -0.1 eV). What that leaves can differ from the calculated gap.", "without the inhibitor": "By r²SCAN+rVV10, on Ru(0001) the precursor binds by 2.9 eV and stays, and is assumed to be taken up at every collision, which is an upper limit, as any barrier on its way in is left out. On HfO₂ the precursor binds by 2.8 eV and stays, and is assumed to be taken up at every collision, which is an upper limit, as any barrier on its way in is left out. Its calculated uptake is within tenfold on the two by all 3 methods. It's over 1 s⁻¹ on both by all 3 methods."}}}